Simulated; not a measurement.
{"formula": "Bi3SbSe3", "space_group": "P2_1/m", "property": "Mössbauer parameters", "of": {"nucleus": "121Sb"}, "method": {"name": "r²SCAN+rVV10", "program": "dft", "known_error": "In our tests its isomer shifts missed 16 measured ones by 0.5 mm/s on average, and its quadrupole couplings missed 83 measured ones of various elements, three of them Sb's, by 10% in the median."}, "notes": ["The parameters are for atoms at rest. Velocities are for the γ ray of 37.13 keV. The coupling is eQVzz, for the ground level's tabulated quadrupole moment Q of −543 mb (Stone, IAEA, INDC(NDS)-0833, 2021).", "The isomer shift is against InSb, from the density at the nucleus by a straight line that is fitted to the measured shifts of 16 sites. In our tests that line put InSb itself at +0.47 mm/s, and not at zero. How well it ranks similar crystals hasn't been tested.", "Spin–orbit coupling is left out, which can move the gradients at and beside Bi and Sb. In our tests it moved some heavy elements' by next to nothing, and Bi's in Bi₂Se₃ by over half.", "The remaining notes are on the crystal's structure and ground state.", "Without spin–orbit coupling, the gap in r²SCAN+rVV10 of a compound of Pb, Bi or Po can be far wider than the real one, as it is in PbTe and Bi₂Te₃.", "With spin–orbit coupling a gap in r²SCAN+rVV10 is usually too narrow, so it needn't be nearer the real one than the gap without."], "values": {"sites": {"Sb": {"isomer_shift_mm_per_s": -0.89, "quadrupole_coupling_mm_per_s": 1.28, "Vzz_1e21_V_per_m2": -2.93, "asymmetry": 0.48, "Vzz_axis": "towards a neighbouring Bi"}}}, "structure": {"cell": {"a": 8.706, "b": 4.248, "c": 12.115, "beta": 91.63}, "sites": [["Bi", "2e", 0.0985, 0.25, 0.1468], ["Bi", "2e", 0.617, 0.25, 0.1476], ["Bi", "2e", 0.641, 0.25, 0.6222], ["Sb", "2e", 0.6247, 0.25, 0.881], ["Se", "2e", 0.1191, 0.25, 0.876], ["Se", "2e", 0.1266, 0.25, 0.3716], ["Se", "2e", 0.6016, 0.25, 0.3794]], "relaxed_in": "r²SCAN+rVV10", "starting_structure": "a calculated one from the Alexandria database"}, "ground_state": {"method": "r²SCAN+rVV10", "program": "dft", "energy_above_hull_meV_per_atom": 80, "magnetic_order": "none"}, "notes_on_the_results": {"notes": ["By Löwdin's projections, Sb's valence shell holds 1.73 s and 3.53 p electrons, of which the p orbital along the axis of Vzz holds 1.21 electrons, and the two across it 1.16 each on average. These counts move charge from anions to cations, so they compare only between sites with like neighbours, and to about 0.03 electron. In our tests an imbalance of under 0.2 electron followed the gradient poorly. In a few test crystals an s electron was worth about −19 mm/s of shift, and a p electron +1."]}, "run_times": {"this_property": ["r²SCAN+rVV10 single point with electric field gradients (14 atoms, 84 k-points): 13 s on 16 vCPUs (AMD EPYC).", "r²SCAN+rVV10 single point (14 atoms, 84 k-points): 17 s on 16 vCPUs (AMD EPYC).", "Together these used 8.0 vCPU-minutes."]}}